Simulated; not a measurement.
{"formula": "Sr3Os2O9", "space_group": "R-3m", "property": "Mössbauer parameters", "of": {"nucleus": "189Os"}, "method": {"name": "r²SCAN", "program": "dft", "known_error": "These runs use the DFT code's usual PAW data, as the ground state did."}, "notes": ["The parameters are for atoms at rest. Velocities are for the γ ray of 36.2 keV. The coupling is eQVzz, for the ground level's tabulated quadrupole moment Q of +860 mb (Stone, IAEA, INDC(NDS)-0833, 2021).", "The hyperfine field rests on the calculated magnetic order, leaves out its orbital and dipolar parts, which can be as large, and isn't given as a value. It has hardly been tested at this nucleus, and may be several times off.", "The isomer shift is against a source of ¹⁸⁹Ir, from the density at the nucleus by a straight line that is fitted to the measured shifts of 5 sites. So few sites, none of them in an alloy, make the known error itself unsure, and three of them are complex ions, which we calculated in salts of our own choice. We haven't compared this nucleus's calculated couplings with measured ones.", "Spin–orbit coupling is left out, which can move the gradients at and beside Os. In our tests it moved some heavy elements' by next to nothing, and Bi's in Bi₂Se₃ by over half.", "The gradients are those of the magnetic state, whose order, uneven filling of the orbitals or slight distortion can give a site a gradient or an asymmetry that the structure's symmetry forbids.", "The gradient at Os depends on how its open d shell is filled, which spin–orbit coupling, left out here, can change. In our tests on four salts of Fe with nearly degenerate d orbitals, the splittings were mostly 1.6 to 3 times too large.", "The remaining notes are on the crystal's structure and ground state.", "Without a U, r²SCAN can turn an insulating oxide or halide with moments into a metal.", "The magnetic orders were compared without spin–orbit coupling, which is strong on Os, and can change which is lowest.", "r²SCAN can give a metal moments that are too large, or that the real one lacks, and can choose the wrong order."], "caution": "Some of these results are doubtful; see the notes after them.", "values": {"sites": {"Os": {"isomer_shift_mm_per_s": -0.98, "quadrupole_coupling_mm_per_s": 0.35, "contact_hyperfine_field_T": null}}}, "structure": {"cell": {"a": 5.517, "c": 20.031}, "sites": [["Sr", "3a", 0, 0, 0], ["Sr", "6c", 0, 0, 0.2097], ["Os", "6c", 0, 0, 0.3931], ["O", "9e", 0.5, 0, 0], ["O", "18h", 0.1645, 0.8355, 0.5593]], "relaxed_in": "r²SCAN", "starting_structure": "a calculated one, made by putting other elements into a structure from the Materials Project or the Crystallography Open Database and relaxing it with the learned potential PET-OMat"}, "ground_state": {"method": "r²SCAN", "program": "dft", "energy_above_hull_meV_per_atom": 0, "magnetic_order": "antiferromagnetic"}, "notes_on_the_results": {"notes": ["At Os, a coarser mesh of k-points changes the quadrupole coupling by 0.13 mm/s.", "So its gradient, in 10²¹ V/m², isn't given as a value: Vzz = +0.49 along c and η = 0.", "At Os the calculation gives a contact hyperfine field of size 58.8 T.", "By Löwdin's projections in the DFT code, Os's d orbitals hold 5.67 electrons, and dxy + dx²−y² − (dxz + dyz)/2 − dz² is −0.04, with z along the axis of Vzz. These counts move charge from anions to cations, so they compare only between sites with like neighbours, and to about 0.03 electron. A positive imbalance makes Vzz more positive, but uneven p orbitals, which aren't counted, often outweigh it."]}, "run_times": {"this_property": ["r²SCAN single point with electric field gradients (28 atoms, 392 k-points, spin-polarised): 62 s on 16 vCPUs (Intel Xeon).", "r²SCAN single point with electric field gradients on a coarser k-mesh as a check (28 atoms, 169 k-points, spin-polarised): 2.6 min on 4 vCPUs (Intel Xeon).", "r²SCAN single point (28 atoms, 392 k-points, spin-polarised): 94 s on 16 vCPUs (Intel Xeon).", "Together these used 52 vCPU-minutes."]}}